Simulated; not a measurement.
{"formula": "CsTa3O6(SeO3)2", "space_group": "P-3m1", "property": "relaxed structure and ground state", "method": {"name": "B3LYP", "program": "dft", "in_general": "The crystal is relaxed with density functional theory in a plane-wave PAW code, using B3LYP, a hybrid functional that was fitted to molecules, with a fifth of exact exchange, with spin. DFT starts from a learned potential's guess (PET-MAD or PET-OMat) where that lies near the starting structure, and from the starting structure too where the guess goes far. A few collinear magnetic orders are tried wherever a moment survives, and the relaxation keeps the starting symmetry unless such an order lowers it. All this is at 0 K, for perfectly ordered crystals, without zero-point energy, spin–orbit coupling, a Hubbard U or long-range dispersion forces. Here r²SCAN relaxes each crystal first and searches its magnetic orders. B3LYP then relaxes it again on a coarser k-mesh, and its energy is corrected to the usual mesh by the change that r²SCAN shows between the two. In HSE06, where we tested it, that leaves an error of about 2 meV per atom in an insulator, and up to 20 in a metal. Where both functionals give a crystal no moments and a gap of over 0.15 eV, and r²SCAN shows that the coarser mesh displaces its structure, that is corrected in the same way."}, "values": {"volume_Å3_per_atom": 16.58, "density_g_per_cm3": 5.71, "formation_energy_eV_per_atom": -2.327, "band_gap_eV": 4.44, "least_direct_gap_eV": 4.44, "magnetic_order": "none"}, "structure": {"cell": {"a": 5.584, "c": 11.05}, "sites": [["Cs", "1a", 0, 0, 0], ["Ta", "1b", 0, 0, 0.5], ["Ta", "2d", "1/3", "2/3", 0.308], ["Se", "2d", "1/3", "2/3", 0.7446], ["O", "6i", 0.1661, 0.8339, 0.3952], ["O", "6i", 0.4926, 0.5074, 0.8138]], "relaxed_in": "B3LYP", "starting_structure": "a measured one from the Crystallography Open Database", "before_relaxation": {"space_group": "P-3m1", "cell": {"a": 5.515, "c": 10.571}, "sites": [["Cs", "1a", 0, 0, 0], ["Ta", "1b", 0, 0, 0.5], ["Ta", "2d", "1/3", "2/3", 0.3004], ["Se", "2d", "1/3", "2/3", 0.7527], ["O", "6i", 0.166, 0.834, 0.3913], ["O", "6i", 0.4934, 0.5066, 0.8253]]}}, "measured": ["Measured at an unlisted temperature: a = 5.515 Å and c = 10.571 Å (Cao et al., Inorganic Chemistry, 2015; COD 4343180). The relaxed volume is 7.2% larger. In the measured cell, the relaxed fractional coordinates put every atom within 0.13 Å of its measured place."], "notes_on_the_results": {"notes": ["Relaxed CsTa₃O₆(SeO₃)₂: space group P-3m1, 18 atoms in the primitive cell, 16.58 Å³ per atom, 5.71 g/cm³", "Neighbours: Cs has 12 O at 3.47 Å. Ta1 has 6 O at 1.98 Å [TaO₆ octahedron]. Ta2 has 6 O (3 at 1.88 and 3 at 2.16 Å) [TaO₆ octahedron, uneven bonds, angles 85 to 96°]. Se has 3 O at 1.72 Å [SeO₃ trigonal pyramid]. O1 has 2 Ta at 1.88 and 1.98 Å (175° apart). O2 has 1 Se at 1.72 Å, 1 Ta at 2.16 Å (Se–O–Ta 115°) and 2 Cs at 3.47 Å. The shortest Ta–Ta distance is 3.86 Å.", "Formation energy: −2.327 eV per atom, from bcc Cs (space group Im-3m), bcc Ta (space group Im-3m), trigonal Se (space group P3_121) and O₂ molecules.", "Magnetism: no moments.", "r²SCAN had relaxed the crystal to 15.80 Å³ per atom.", "Band gap (B3LYP): 4.44 eV, direct, at Γ. On this structure r²SCAN's gap is 3.10 eV, and direct."]}, "run_times": {"this_calculation": ["r²SCAN single point, 4 runs (18 atoms): from 9 s (18 k-points) to 22 s (196 k-points) on 4 vCPUs (Intel Xeon), summing to 63 s.", "r²SCAN relaxation (18 atoms, 48 k-points, 6 steps): 15 s on 4 vCPUs (Intel Xeon).", "B3LYP relaxation (18 atoms, 18 k-points, 7 steps): 61 s on 16 vCPUs (AMD EPYC).", "r²SCAN single point with band energies (18 atoms, 36 k-points, bands at 51 k-points): 7 s on 16 vCPUs (AMD EPYC).", "r²SCAN single point with band energies (18 atoms, 36 k-points, bands at 3 k-points): 7 s on 4 vCPUs (Intel Xeon).", "B3LYP single point with band energies (18 atoms, 36 k-points, bands at 1 k-point): 48 s on 16 vCPUs (AMD EPYC).", "Together these used 37 vCPU-minutes."]}}